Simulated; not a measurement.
{"formula": "Zn7V3O12(SO4)(OH)3", "space_group": "P6_3mc", "property": "elastic stiffness", "method": {"name": "r²SCAN, from the stresses under strains of about 1% with the atoms relaxed, at 0 K", "program": "dft", "known_error": "In our tests of r²SCAN on semiconductors and insulators without moments, the bulk modulus was typically 6% from the measured one (167 crystals), and the shear modulus 4%, mostly too high (57)."}, "notes": ["The constants are the independent ones, in Voigt's notation, with x along a and y in the plane of a and b.", "The first three moduli are a polycrystal's, as Hill's means of Reuss's and Voigt's bounds, and they give the sound speeds and the Debye temperature. The hydrostatic bulk modulus is a single crystal's, in the limit of zero pressure. The minimum conductivity is Cahill's estimate of what vibrations alone would carry in the same solid fully disordered, at high temperature, and isn't the crystal's.", "An elastically stable crystal can still have unstable vibrations.", "The remaining notes are on the crystal's structure and ground state.", "In our tests on thirteen oxides of pentavalent V, the gap in r²SCAN was from 13% narrower than the measured one to 30% wider, and more often wider."], "structure": {"cell": {"a": 12.736, "c": 5.167}, "sites": [["Zn", "2a", 0, 0, 0], ["Zn", "12d", 0.0791, 0.4254, 0.1825], ["V", "6c", 0.151, 0.849, 0.7075], ["H", "6c", 0.4362, 0.5638, 0.7956], ["S", "2b", "1/3", "2/3", 0.4263], ["O", "2b", "1/3", "2/3", 0.7067], ["O", "6c", 0.0743, 0.9257, 0.7498], ["O", "6c", 0.1916, 0.8084, 0.9961], ["O", "6c", 0.3965, 0.6035, 0.3221], ["O", "6c", 0.473, 0.527, 0.8981], ["O", "12d", 0.0674, 0.3468, 0.5277]], "relaxed_in": "r²SCAN", "starting_structure": "a calculated one from the Materials Project"}, "values": {"bulk_modulus_GPa": 102, "shear_modulus_GPa": 31.9, "young_modulus_GPa": 86.7, "poisson_ratio": 0.36, "elastically_stable": true, "elastic_constants_GPa": {"C11": 155, "C12": 86.9, "C13": 68.7, "C33": 163, "C44": 24.1}, "density_g_per_cm3": 4.34, "hydrostatic_bulk_modulus_GPa": 102, "bulk_modulus_bounds_GPa": [102, 102], "shear_modulus_bounds_GPa": [30.8, 33.0], "universal_anisotropy_index": 0.36, "bulk_over_shear_modulus": 3.21, "young_moduli_along_x_y_z_GPa": [99.4, 99.4, 124], "linear_compressibilities_along_x_y_z_per_TPa": [3.15, 3.15, 3.48], "longitudinal_sound_speed_km_per_s": 5.78, "transverse_sound_speed_km_per_s": 2.71, "mean_sound_speed_km_per_s": 3.05, "debye_temperature_K": 408, "minimum_lattice_thermal_conductivity_W_per_m_K": 1.3}, "ground_state": {"method": "r²SCAN", "program": "dft", "energy_above_hull_meV_per_atom": 0, "magnetic_order": "none"}, "run_times": {"this_property": ["r²SCAN relaxation in a fixed cell for the elastic constants, 5 runs (66 atoms, 54 k-points): from 25 s (1 step) to 5.0 min (6 steps) on 16 vCPUs, summing to 13 min."]}}